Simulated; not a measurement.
{"formula": "Ba2Mg15Al2", "space_group": "R-3m", "property": "relaxed structure and formation energy", "method": {"name": "r²SCAN", "program": "dft", "known_error": "On alloys and other crystals with few anions or none in our tests, it missed measured formation enthalpies by 0.05 eV per atom and volumes by 1.5% on average. Its competing phases and elements may have used any of our builds. Put on one zero, their energies agreed within 0.13 meV per atom in nine of ten, but about one magnetic run in fifty ended in another state."}, "notes": ["A learned potential took the relaxation's first steps, and DFT finished it. No distortion of lower symmetry was looked for, except any that an order of spins or orbitals brings, so the crystal may be unstable against one.", "The hull is built from a list of measured and predicted phases of these elements, in the same method. Most of those were relaxed by a learned potential and then loosely by DFT, which in a few left the potential's cell as it was.", "The states at the Fermi level are averaged over about 0.1 eV.", "A label such as Mg1 counts that element's sites, in the structure's order.", "The formation energy is relative to bcc Ba, hcp Mg and fcc Al.", "Our list of phases has no other structure of this formula, so none was compared."], "structure": {"cell": {"a": 10.475, "c": 15.34}, "sites": [["Ba", "6c", 0, 0, 0.3322], ["Mg", "9d", 0.5, 0, 0.5], ["Mg", "18f", 0.2886, 0, 0], ["Mg", "18h", 0.1685, 0.8315, 0.4889], ["Al", "6c", 0, 0, 0.0906]], "relaxed_in": "r²SCAN", "before_relaxation": {"source": "a calculated one from the Alexandria database", "space_group": "R-3m", "cell": {"a": 10.496, "c": 15.352}, "sites": [["Ba", "6c", 0, 0, 0.3309], ["Mg", "9d", 0.5, 0, 0.5], ["Mg", "18f", 0.2917, 0, 0], ["Mg", "18h", 0.1665, 0.8335, 0.4881], ["Al", "6c", 0, 0, 0.0909]]}}, "values": {"formation_energy_eV_per_atom": -0.063, "energy_above_hull_meV_per_atom": 27, "cohesive_energy_eV_per_atom": 2.01, "band_gap_eV": 0.0, "states_at_fermi_level_per_eV_per_atom": 0.32, "unenhanced_sommerfeld_coefficient_mJ_per_K2_per_mol_of_atoms": 0.75, "density_g_per_cm3": 2.37, "volume_Å3_per_atom": 25.57, "magnetic_order": "none", "dimensions_of_bonding": 3, "is_polar": false, "nearest_neighbours_Å": {"Al–Al": 2.78, "Mg–Mg": 3.0, "Ba–Al": 3.71}, "neighbours": {"Ba": "1 Al at 3.71 Å and 18 Mg at 3.75 to 4.11 Å", "Mg1": "8 Mg (4 at 3.00 and 4 at 3.01 Å), 2 Al at 3.24 Å and 2 Ba at 3.95 Å [icosahedron]", "Mg2": "8 Mg at 3.00 to 3.26 Å, 2 Al at 3.33 Å and 2 Ba at 3.75 Å [distorted icosahedron]", "Mg3": "8 Mg at 3.01 to 3.26 Å, 1 Al at 3.28 Å and 3 Ba (1 at 3.82, 1 at 3.89 and 1 at 4.11 Å) [distorted icosahedron]", "Al": "1 Al at 2.78 Å, 12 Mg (3 at 3.24, 3 at 3.28 and 6 at 3.33 Å) and 1 Ba at 3.71 Å"}, "lowest_mixture_of_other_formulas": [{"formula": "BaMg11", "space_group": "I4_1/amd", "share_of_atoms": 0.568, "formation_energy_eV_per_atom": -0.057, "structure_is_from": "Alexandria"}, {"formula": "Ba2Mg17", "space_group": "R-3m", "share_of_atoms": 0.3, "formation_energy_eV_per_atom": -0.068, "structure_is_from": "the Materials Project"}, {"formula": "BaAl4", "space_group": "I4/mmm", "share_of_atoms": 0.132, "formation_energy_eV_per_atom": -0.28, "structure_is_from": "the Materials Project"}], "energy_above_that_mixture_meV_per_atom": 27}, "notes_on_the_results": {"notes": ["The relaxed crystal is itself among the listed phases, one from Alexandria.", "No moments survive from a start with parallel spins."]}, "run_times": {"relaxation_and_ground_state": ["The learned potential PET-MAD, first guess at the structure, which DFT may not use (19 atoms): 10 s on 4 vCPUs (Intel Xeon).", "r²SCAN single point, 4 runs (19 atoms): from 8 s (80 k-points, light settings) to 82 s (200 k-points) on 4 vCPUs, summing to 2.5 min.", "r²SCAN relaxation (19 atoms, 108 k-points, 5 steps): 19 s on 4 vCPUs (AMD EPYC 9R45).", "r²SCAN single point with band energies (19 atoms, 108 k-points, bands at 69 k-points): 3 s on one H100 GPU.", "Together these used 12 vCPU-minutes and 3 s of an H100."]}}